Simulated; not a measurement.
{"formula": "Sc2CBi", "space_group": "P6_3/mmc", "property": "Bader charges", "method": {"name": "r²SCAN, with Bader's analysis of the density", "program": "our DFT code", "known_error": "In our tests on over 100 crystals, our DFT code's and VASP's mean charges of an element differed by 0.01 e in the median, and by about 0.3 e at most, in perchlorates, where our DFT code's match a calculation with all the electrons."}, "notes": ["A Bader charge is not an oxidation state: in a salt it's usually smaller, and in an alloy it also counts how the atoms share the space.", "Our own script averages the atoms' charges, and gives any maximum of the density on a bond between two like atoms of a non-metal or metalloid to those atoms.", "Electrons between the atoms, as in an electride, count as an atom's unless the density has a maximum there.", "The values leave out spin–orbit coupling."], "values": {"mean_charges_e": {"Sc": 1.63, "C": -2.3, "Bi": -0.96}, "mean_basin_volumes_Å3": {"Sc": 11.0, "C": 19.2, "Bi": 34.0}}, "structure": {"cell": {"a": 3.453, "c": 14.57}, "sites": [["Sc", "4f", "1/3", "2/3", 0.5808], ["C", "2a", 0, 0, 0], ["Bi", "2c", "1/3", "2/3", 0.25]], "relaxed_in": "r²SCAN", "starting_structure": "a calculated one, made by putting other elements into a structure from the Materials Project or the Crystallography Open Database and relaxing it with the learned potential PET-OMat"}, "ground_state": {"method": "r²SCAN", "program": "our DFT code", "energy_above_hull_meV_per_atom": 0, "magnetic_order": "none"}, "run_times": {"this_property": ["Our DFT code, r²SCAN single point with Bader charges (8 atoms, 784 k-points): 15 s on 4 vCPUs (AMD EPYC)."]}}